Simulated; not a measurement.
{"formula": "TaRhIr2", "space_group": "P4/mmm", "property": "relaxed structure and formation energy", "method": {"name": "r²SCAN", "program": "dft", "known_error": "On alloys and other crystals with few anions or none in our tests, it missed measured formation enthalpies by 0.05 eV per atom and volumes by 1.5% on average. Its competing phases and elements may have used any of our builds. Put on one zero, their energies agreed within 0.13 meV per atom in nine of ten, but about one magnetic run in fifty ended in another state."}, "notes": ["A learned potential took the relaxation's first steps, and DFT finished it. No distortion of lower symmetry was looked for, except any that an order of spins or orbitals brings, so the crystal may be unstable against one.", "The values with spin–orbit coupling rest on a further run, with no atom moved. All the others leave it out.", "The hull is built from a list of measured and predicted phases of these elements, in the same method. Most of those were relaxed by a learned potential and then loosely by DFT, which in a few left the potential's cell as it was.", "In our tests the cohesive energies of 22 transition metals missed by 0.4 eV per atom on average, and a compound carries its elements' errors in proportion.", "The states at the Fermi level are averaged over about 0.1 eV.", "The formation energy is relative to bcc Ta, fcc Rh and fcc Ir.", "Our list of phases has no other structure of this formula, so none was compared."], "structure": {"cell": {"a": 3.896, "c": 3.869}, "sites": [["Ta", "1a", 0, 0, 0], ["Rh", "1c", 0.5, 0.5, 0], ["Ir", "2e", 0, 0.5, 0.5]], "relaxed_in": "r²SCAN", "before_relaxation": {"source": "a calculated one from the Alexandria database", "space_group": "P4/mmm", "cell": {"a": 3.922, "c": 3.909}, "sites": [["Ta", "1a", 0, 0, 0], ["Rh", "1c", 0.5, 0.5, 0], ["Ir", "2e", 0, 0.5, 0.5]]}}, "values": {"formation_energy_eV_per_atom": -0.724, "energy_above_hull_meV_per_atom": 0, "cohesive_energy_eV_per_atom": 7.64, "band_gap_eV": 0.0, "states_at_fermi_level_per_eV_per_atom": 0.34, "unenhanced_sommerfeld_coefficient_mJ_per_K2_per_mol_of_atoms": 0.8, "density_g_per_cm3": 18.9, "volume_Å3_per_atom": 14.68, "magnetic_order": "none", "formation_energy_with_spin_orbit_eV_per_atom": -0.726, "band_gap_with_spin_orbit_eV": 0.0, "states_at_fermi_level_with_spin_orbit_per_eV_per_atom": 0.35, "dimensions_of_bonding": 3, "is_polar": false, "nearest_neighbours_Å": {"Rh–Ir": 2.75, "Ta–Ir": 2.75}, "neighbours": {"Ta": "8 Ir at 2.75 Å and 4 Rh at 2.75 Å [cuboctahedron]", "Rh": "8 Ir at 2.75 Å and 4 Ta at 2.75 Å [cuboctahedron]", "Ir": "4 Ta at 2.75 Å, 4 Rh at 2.75 Å and 4 Ir at 2.75 Å [cuboctahedron]"}, "shortest_distances_of_other_pairs_Å": {"Ta–Ta": 3.87, "Rh–Rh": 3.87}, "lowest_mixture_of_other_formulas": [{"formula": "Ta2Rh3Ir3", "space_group": "Pmmm", "share_of_atoms": 0.667, "formation_energy_eV_per_atom": -0.706, "structure_is_from": "OQMD"}, {"formula": "TaIr3", "space_group": "Pm-3m", "share_of_atoms": 0.333, "formation_energy_eV_per_atom": -0.751, "structure_is_from": "the Materials Project"}], "energy_above_that_mixture_meV_per_atom": -3}, "notes_on_the_results": {"notes": ["The relaxed crystal is itself among the listed phases, one from Alexandria.", "No lower state came from starting with parallel or opposed spins."]}, "run_times": {"relaxation_and_ground_state": ["The learned potential PET-MAD, first guess at the structure, which DFT may not use (4 atoms): 17 s on 4 vCPUs (AMD EPYC).", "r²SCAN single point, 11 runs: from 6 s (4 atoms, 150 k-points, spin-polarised) to 20 s (8 atoms, 320 k-points, spin-polarised, light settings) on 4 vCPUs (AMD EPYC), summing to 98 s.", "r²SCAN relaxation (4 atoms, 600 k-points, 5 steps): 11 s on 4 vCPUs (AMD EPYC).", "r²SCAN relaxation (4 atoms, 3,456 k-points, 3 steps): 7 s on 16 vCPUs (AMD EPYC).", "r²SCAN single point with band energies (4 atoms, 686 k-points, bands at 333 k-points): 10 s on 4 vCPUs (AMD EPYC).", "r²SCAN single point with density of states (4 atoms, 2,304 k-points): 14 s on 4 vCPUs (AMD EPYC).", "r²SCAN+SOC single point with density of states (4 atoms, 2,304 k-points): 13 s on 16 vCPUs (AMD EPYC).", "Together these used 15 vCPU-minutes."]}}